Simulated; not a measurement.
{"formula": "BaCuSF", "space_group": "P4/nmm", "property": "relaxed structure and ground state", "method": {"name": "r²SCAN", "program": "VASP 6.6.1", "in_general": "The crystal is relaxed with density functional theory in VASP, a plane-wave PAW code, using r²SCAN, a meta-GGA functional, with spin. DFT starts from a learned potential's guess (PET-MAD or PET-OMat) where that lies near the starting structure, and from the starting structure too where the guess goes far. A few collinear magnetic orders are tried wherever a moment survives, and the relaxation keeps the starting symmetry unless such an order lowers it. All this is at 0 K, for perfectly ordered crystals, without zero-point energy, spin–orbit coupling, a Hubbard U or long-range dispersion forces. VASP gives the energies, forces and stresses, and our own optimiser moves the atoms and the cell, with the stress corrected for the finite cutoff."}, "structure": {"origin_choice": 2, "cell": {"a": 4.09, "c": 9.067}, "sites": [["Ba", "2c", 0.25, 0.25, 0.3208], ["Cu", "2a", 0.75, 0.25, 0], ["S", "2c", 0.25, 0.25, 0.8569], ["F", "2b", 0.75, 0.25, 0.5]], "relaxed_in": "r²SCAN", "starting_structure": "a calculated one from the Materials Project", "before_relaxation": {"space_group": "P4/nmm", "origin_choice": 2, "cell": {"a": 4.13, "c": 9.106}, "sites": [["Ba", "2c", 0.25, 0.25, 0.3199], ["Cu", "2a", 0.75, 0.25, 0], ["S", "2c", 0.25, 0.25, 0.8565], ["F", "2b", 0.75, 0.25, 0.5]]}}, "values": {"volume_Å3_per_atom": 18.96, "density_g_per_cm3": 5.52, "formation_energy_eV_per_atom": -2.289, "cohesive_energy_eV_per_atom": 4.71, "band_gap_eV": 1.86, "least_direct_gap_eV": 1.86, "magnetic_order": "none"}, "notes_on_the_results": {"notes": ["Relaxed BaCuSF: space group P4/nmm, 8 atoms in the primitive cell, 18.96 Å³ per atom, 5.52 g/cm³", "Neighbours: Ba has 4 F at 2.61 Å and 4 S at 3.31 Å [BaF₄S₄ square antiprism]. Cu has 4 S at 2.42 Å and 4 Cu at 2.89 Å [CuS₄ tetrahedron, angles 107 to 115°]. S has 4 Cu at 2.42 Å and 4 Ba at 3.31 Å. F has 4 Ba at 2.61 Å. The shortest Ba–Cu distance is 3.56 Å.", "Formation energy: −2.289 eV per atom, from bcc Ba (space group Im-3m), fcc Cu (space group Fm-3m), orthorhombic S₈ (space group Fddd) and F₂ molecules.", "Magnetism: no moments survive from a start with parallel spins.", "Band gap (r²SCAN): 1.86 eV, direct, at Γ."]}, "run_times": {"this_calculation": ["VASP, r²SCAN single point, 2 runs (8 atoms): 96 s (32 k-points, spin-polarised, light settings) and 1.7 min (128 k-points) on 4 vCPUs (AMD EPYC).", "The learned potential PET-OMat, finite-difference Hessian to precondition DFT's relaxation (8 atoms): 10 s on 4 vCPUs (AMD EPYC).", "VASP, r²SCAN relaxation (8 atoms, 32 k-points, 3 steps): 2.4 min on 4 vCPUs (AMD EPYC).", "VASP, r²SCAN single point with band energies (8 atoms, 64 k-points, bands at 66 k-points): 3.9 min on 4 vCPUs (AMD EPYC).", "Together these used 39 vCPU-minutes."]}}